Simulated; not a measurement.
{"formula": "K3Yb(BO3)2", "space_group": "Pnnm", "property": "band gap", "method": {"name": "HSE06, without phonons or spin–orbit coupling", "program": "dft", "known_error": "We have no test on such magnets, and in our tests on 44 magnetic insulators of 3d metals HSE06 missed the measured gap by 0.7 eV on average."}, "notes": ["Spin–orbit coupling, which is left out, splits a partly filled f shell, and may change this gap markedly.", "The remaining notes are on the crystal's structure and ground state.", "r²SCAN binds trivalent Yb too weakly, by about 0.6 eV for each Yb atom beyond its usual error, and divalent YbCl₂ by 0.4, in our tests against measurement. It also puts Yb's filled 4f levels too high, which narrows the gap of a compound of divalent Yb or closes it.", "r²SCAN can choose the wrong magnetic order, or give one to a crystal that really has none."], "caution": "The crystal's structure or ground state is in some doubt; see the notes after the results.", "structure": {"cell": {"a": 6.749, "b": 9.3, "c": 5.499}, "sites": [["K", "2a", 0, 0, 0], ["K", "4g", 0.2278, 0.3323, 0], ["Yb", "2d", 0, 0.5, 0.5], ["B", "4g", 0.2346, 0.6662, 0], ["O", "4g", 0.3089, 0.8048, 0], ["O", "8h", 0.1965, 0.5969, 0.2178]], "relaxed_in": "r²SCAN", "starting_structure": "a guess, made by putting other elements into another crystal's structure, and relaxing or resizing it with learned potentials"}, "values": {"band_gap_eV": 4.18, "gap_type": "direct", "valence_top_at": "Γ", "conduction_bottom_at": "Γ", "least_direct_gap_eV": 4.18, "band_gap_with_spin_orbit_eV": null}, "ground_state": {"method": "r²SCAN", "program": "dft", "energy_above_hull_meV_per_atom": 0, "band_gap_eV": 0.68, "band_gap_with_spin_orbit_eV": 0.69, "magnetic_order": "ferromagnetic", "kind_of_order_is_decided_in_this_method": false}, "notes_on_the_results": {"notes": ["Both edges belong to the minority spin.", "HSE06 with spin–orbit coupling isn't set up here for magnets. The change that the coupling makes in r²SCAN would leave a gap of 4.19 eV, but what it does to this partly filled shell there needn't hold in HSE06.", "The remaining notes are on the crystal's structure and ground state.", "The magnetic order is undecided, since the lowest states are too close to rank with confidence.", "The gap depends on the order: in r²SCAN and on the same k-points, another state, with opposed spins and no net moment, has a gap that is 0.05 eV wider."]}, "run_times": {"this_property": ["HSE06 single point with band energies (24 atoms, 24 k-points, bands at 5 k-points, spin-polarised): 5.8 min on 16 vCPUs (AMD EPYC)."]}}